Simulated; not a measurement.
{"formula": "AgCuInGaTe4", "space_group": "I-4", "property": "Seebeck coefficient against doping and temperature", "of": {"carriers": "holes"}, "method": {"name": "Boltzmann equation at a constant relaxation time, on r²SCAN's bands with spin–orbit coupling and without rVV10", "program": "The DFT code and BoltzTraP2 26.3.1", "known_error": "In our tests on 18 doped crystals with gaps under 1 eV in r²SCAN, it missed 76 measured coefficients by 24 μV/K in the median, and nine in ten by under 100."}, "notes": ["BoltzTraP2 interpolated the bands from 182 k-points that symmetry leaves distinct, and misses further points near the edges by about 3 meV.", "The undoped values hang on the gap, and the coefficient above all on the assumption that electrons and holes have the same relaxation time. At 300 K they hold only for a perfect crystal, since a real one's defects can outnumber so few carriers.", "Each mass is that of one parabolic band with as many holes and the same conductivity or Seebeck coefficient. Those are of the holes alone, and count the undoped crystal's own among them.", "The values without an axis are for grains of all orientations side by side.", "While one sign of carrier conducts, the coefficient depends on how the relaxation time changes with energy, and not on its length. The second set of values has scattering in proportion to the density of states, which in doped crystals missed measurements by more, nearly always falling short, and sometimes had the wrong sign.", "Doping only moves the Fermi level in the static crystal's bands, which is crude at 10²¹ per cm³. Phonon drag and polarons are left out, and whether the crystal can be so doped or so heated isn't calculated.", "The remaining notes are on the crystal's structure and ground state.", "r²SCAN+rVV10 puts Cu's and Ag's filled d levels too high, so such a compound's gap is typically 0.6 to 1.1 eV too narrow, and can close.", "With spin–orbit coupling a gap in r²SCAN+rVV10 is usually too narrow, so it needn't be nearer the real one than the gap without."], "caution": "Some of these results are doubtful; see the notes after them.", "values": {"net_doping_per_cm3": [1e+18, 1e+19, 1e+20, 1e+21], "seebeck_coefficient_microvolt_per_K": {"300 K": [420, 238, 96, 32], "600 K": [466, 344, 169, 65], "900 K": [-39, 367, 226, 94]}, "seebeck_coefficient_with_scattering_by_density_of_states_microvolt_per_K": {"300 K": [302, 141, 51, 4], "600 K": [-177, 234, 99, 11], "900 K": [-260, -103, 132, 23]}, "seebeck_coefficient_by_axis_microvolt_per_K": {"a": {"300 K": [434, 246, 95, 32], "600 K": [468, 346, 169, 63], "900 K": [-51, 365, 225, 91]}, "c": {"300 K": [397, 224, 96, 33], "600 K": [464, 339, 170, 67], "900 K": [-16, 370, 227, 99]}}, "conductivity_over_relaxation_time_1e18_per_ohm_m_s": {"300 K": [0.064, 0.61, 5.4, 39], "600 K": [0.059, 0.54, 5.1, 38], "900 K": [0.22, 0.52, 4.7, 36]}, "conductivity_over_relaxation_time_by_axis_1e18_per_ohm_m_s": {"a": {"300 K": [0.059, 0.59, 5.4, 38], "600 K": [0.058, 0.53, 5.0, 37], "900 K": [0.22, 0.51, 4.6, 35]}, "c": {"300 K": [0.074, 0.66, 5.5, 40], "600 K": [0.061, 0.56, 5.1, 39], "900 K": [0.22, 0.53, 4.7, 37]}}, "undoped_seebeck_coefficient_microvolt_per_K": {"300 K": -531, "600 K": -260, "900 K": -170}, "undoped_seebeck_coefficient_with_scattering_by_density_of_states_microvolt_per_K": {"300 K": -712, "600 K": -351, "900 K": -233}, "undoped_seebeck_coefficient_by_axis_microvolt_per_K": {"a": {"300 K": -548, "600 K": -264, "900 K": -181}, "c": {"300 K": -501, "600 K": -251, "900 K": -149}}, "undoped_conductivity_over_relaxation_time_1e18_per_ohm_m_s": {"300 K": 0.00021, "600 K": 0.039, "900 K": 0.27}, "undoped_conductivity_over_relaxation_time_by_axis_1e18_per_ohm_m_s": {"a": {"300 K": 0.00021, "600 K": 0.039, "900 K": 0.27}, "c": {"300 K": 0.00022, "600 K": 0.039, "900 K": 0.26}}, "undoped_carriers_of_each_sign_per_cm3": {"300 K": 460000000000000.0, "600 K": 1.1e+17, "900 K": 1e+18}, "fermi_level_below_the_valence_band_top_eV": {"300 K": [-0.05, 0.02, 0.12, 0.4], "600 K": [-0.18, -0.05, 0.1, 0.38], "900 K": [-0.29, -0.15, 0.05, 0.36]}, "conductivity_mass_in_electron_masses": {"300 K": [0.44, 0.46, 0.52, 0.73], "600 K": [0.51, 0.52, 0.56, 0.75], "900 K": [0.57, 0.58, 0.61, 0.79]}, "seebeck_mass_in_electron_masses": {"300 K": [0.56, 0.62, 0.74, 1.1], "600 K": [0.71, 0.72, 0.79, 1.1], "900 K": [0.81, 0.82, 0.86, 1.1]}, "highest_power_factor_over_relaxation_time_1e10_W_per_m_K2_s": {"300 K": 5.0, "600 K": 16, "900 K": 32}, "doping_at_that_power_factor_per_cm3": {"300 K": 7e+19, "600 K": 4e+20, "900 K": 7e+20}, "seebeck_coefficient_at_that_power_factor_microvolt_per_K": {"300 K": 117, "600 K": 91, "900 K": 107}, "with_a_coefficient_of_at_least_100_microvolt_per_K": {"highest_power_factor_over_relaxation_time_1e10_W_per_m_K2_s": {"600 K": 16}, "doping_at_that_power_factor_per_cm3": {"600 K": 3e+20}, "seebeck_coefficient_at_that_power_factor_microvolt_per_K": {"600 K": 102}}, "gap_of_these_bands_eV": 0.42}, "structure": {"cell": {"a": 6.256, "c": 12.25}, "sites": [["Ag", "2a", 0, 0, 0], ["Cu", "2c", 0, 0.5, 0.25], ["In", "2d", 0, 0.5, 0.75], ["Ga", "2b", 0, 0, 0.5], ["Te", "8g", 0.2241, 0.2581, 0.3744]], "relaxed_in": "r²SCAN+rVV10", "starting_structure": "a calculated one from the Materials Project"}, "ground_state": {"method": "r²SCAN+rVV10", "program": "dft", "energy_above_hull_meV_per_atom": 5, "magnetic_order": "none"}, "notes_on_the_results": {"notes": ["The undoped crystal's own electrons and holes change the coefficient by 10 μV/K or more up to 10¹⁸ per cm³ at 600 K and up to 10¹⁹ at 900 K, and the second set's often at heavier doping and lower temperature too. Those values, of which some even have their sign reversed, hang on the gap, and on giving electrons and holes the same relaxation time. r²SCAN usually makes a gap too narrow. HSE06 gives these bands a gap of 0.90 eV.", "The bands have a gap of 0.42 eV, against a gap of 0.60 eV without spin–orbit coupling.", "Within 0.3 eV of their top, the valence bands have maxima at Γ (one valley).", "The highest power factor is sought among the dopings of 10¹⁷ to 10²¹ per cm³ that give the coefficient the carriers' own sign, and leave the Fermi level within 0.5 eV of the gap. At 600 K its coefficient is under 100 μV/K in size, so the carriers' own conduction of heat would leave a poor thermoelectric."]}, "run_times": {"this_property": ["r²SCAN single point, 2 runs (8 atoms): 13 s (36 k-points) and 27 s (144 k-points) on 4 vCPUs (Intel Xeon Platinum 8488C).", "r²SCAN single point with band energies, 2 runs (8 atoms, 5×5×5 k-mesh): 14 s (bands at 3 k-points) and 40 s (bands at 80 k-points) on 4 vCPUs (Intel Xeon).", "r²SCAN+SOC single point with band energies, 4 runs (8 atoms, 75 k-points): from 23 s (bands at 26 k-points) to 51 s (bands at 87 k-points) on 16 vCPUs (AMD EPYC), summing to 2.4 min.", "BoltzTraP2, band interpolation and Boltzmann transport (8 atoms, 12 bands, 182 irreducible k-points): 11 s on 4 vCPUs (AMD EPYC).", "BoltzTraP2, band interpolation and search for valleys (8 atoms, 12 bands, 182 irreducible k-points): 7 s on 4 vCPUs (AMD EPYC).", "Together these used 46 vCPU-minutes."]}}